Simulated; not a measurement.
{"title": "Al(CH₃)₂* → AlCH₃* + CH₃*, at two bonded surface atoms (Ga–H and N–Al(CH₃)₂) on GaN(10-10)", "sort": "decomposition of an adsorbed fragment", "process": "epitaxy on GaN from the vapour, or its doping, pretreatment or contamination", "equation": "Al(CH₃)₂* → AlCH₃* + CH₃*", "surface": "GaN(10-10): the unreconstructed m-plane. It is clean but for the reacting site. The site is two bonded surface atoms (Ga and N), of which the first bears H and the second Al(CH₃)₂. In the equation, * marks a group on the surface.", "series": [{"series": "decomposition of an adsorbed fragment, as the reaction changes (crystal: GaN; face: (10-10); cover of the other sites: none; site: two bonded surface atoms; group's atom: the anion; other atom's group: H)", "what_changes": "the reaction", "here": "Al(CH₃)₂* → AlCH₃* + CH₃*, at two bonded surface atoms (Ga–H and N–Al(CH₃)₂)"}, {"series": "decomposition of an adsorbed fragment, as the crystal changes (reaction: Al(CH₃)₂* → AlCH₃* + CH₃*; face: (10-10); cover of the other sites: none; site: two bonded surface atoms; group's atom: the anion; other atom's group: H)", "what_changes": "the crystal", "here": "GaN, at two bonded surface atoms (Ga–H and N–Al(CH₃)₂)"}], "method": {"slab": "The slab has 6 atomic layers, and was built at the bulk's r²SCAN+rVV10 lattice constants. Its lowest two layers are held, as is the underside's ending of H. The top's reconstruction and cover were chosen, and weren't tested against others. For this record DFT relaxed all but the 48 held atoms of the slab's 122 (AlGa₄₈C₂H₂₃N₄₈), in a periodic cell of 12.71 by 10.35 Å at 90° (1.32 nm²) that is 25 Å high.", "dft": "Plane-wave PAW DFT in our DFT code, with a cutoff of 510 eV (around which the plane waves fade out), a 2×2 mesh of k-points shifted from Γ by 0.5 and 0.5 of a step, Gaussian smearing of 0.02 eV and a dipole correction. Structures were converged on r²SCAN+rVV10's own forces, to 0.03 eV/Å unless a doubt says otherwise, by our optimiser, in which a learned potential only chooses the next point. Each energy is then a single point with a search for lower electronic states, magnetic ones included. The values in HSE06-D3(BJ), rev-vdW-DF2, RPBE and ωB97M-V are such single points on r²SCAN+rVV10's structures, and not those methods' own minima or saddles. RPBE has no dispersion term, so can put a state that dispersion binds, as it does a large adsorbed molecule, far too high.", "search": "Paths were searched with the potential PET-MAD (PET-MAD-S 1.6, learned from r²SCAN without spin), with D3(BJ) added. From 12 choices of reacting atoms it relaxed 119 poses with the bonds half made, tried to climb from 17 of them to saddles, and drove the bonds from 10 other starts, and found 6 paths, repeats included. The choices were of these sorts: the group's CH₃ moves to a surface Ga atom that is three or more bonds from its site, and its Al atom bonds to a surface N atom that is two bonds from its site; the group's CH₃ moves to a surface Ga atom that is three or more bonds from its site, and its Al atom bonds to a surface Ga atom that is three or more bonds from its site; the group's CH₃ moves to a surface N atom that is two bonds from its site, and its Al atom bonds to a surface Ga atom that is three or more bonds from its site; the group's CH₃ moves to a surface N atom that is two bonds from its site, and its Al atom bonds to a surface N atom that is two bonds from its site. 3 of the lowest paths were then tried in DFT. The record gives one that runs downhill from the gas if there is one, and otherwise the lowest, preferring those without side reactions. A lower path, or another reaction altogether, may exist.", "zero_point_terms": "They are harmonic, from the vibrations of 16 atoms at and around the reacting bonds, with all the others held. Each is for r²SCAN+rVV10's own states, and needn't suit a method whose value is between others."}, "known_errors": ["This sort of step missed our check against measurements. Against a barrier that we estimated from the measured lifetime of SiH₃ on Si(001) and an assumed prefactor, with zero-point terms added and the lowest of our mechanisms, r²SCAN+rVV10 was 0.34 eV too low (36% of its size). On the same structures the error was 0.34 eV (37%) in HSE06-D3(BJ), 0.53 eV (56%) in rev-vdW-DF2, 0.40 eV (43%) in RPBE.", "In 94 random steps of this kind, a second search with two to four times the tries found a path more than 0.1 eV lower, or one with no barrier, in 6, where barriers averaged 1.0 eV. Six slower ones hadn't ended, and neither search can find a mechanism that wasn't among its routes.", "On our structures, mostly of non-metals, VASP's single points repeated 133 of r²SCAN+rVV10's barriers to 0.008 eV on average (1% of their mean size), and 159 reaction energies to 0.012 eV (1%). A finer k-mesh moved such values by under 0.01 eV on average (under 1%), and by 0.17 eV at most.", "Energies are electronic ones, extrapolated to no smearing, with no zero-point, thermal or entropy terms and no spin–orbit coupling. They hold for this slab and coverage, and the slab's size wasn't varied for this case."], "doubts": ["Some of these results are doubtful; see the notes after them."], "reacting_bonds": {"site_and_mechanism": "the group's CH₃ moves to a surface Ga atom that is three or more bonds from its site, and its Al atom bonds to a surface N atom that is two bonds from its site", "bonds_to_form": ["C115–Ga1", "Al114–N5"], "bonds_to_break": ["Al114–C115"]}, "outcome": "No saddle was found, and the barrier is unknown. The path that ran downhill began 0.28 eV above the surface before the step, and the way there wasn't calculated.", "values": [{"quantity": "barrier", "definition": "No saddle was found, in r²SCAN+rVV10. The other methods didn't test that.", "eV": null}, {"quantity": "reaction energy", "definition": "The energy of the path's end less that of the surface before the step. It's negative where the step releases energy. The product is the minimum in which this path ends, and may not be the lowest.", "eV": {"r²SCAN+rVV10": -0.23, "HSE06-D3(BJ)": -0.22, "rev-vdW-DF2": -0.25, "RPBE": -0.3, "ωB97M-V": -0.22}, "agreement": "The slab's 4 methods with dispersion agree on the sign, and span 0.03 eV, or 13% of r²SCAN+rVV10's value. RPBE, without dispersion, has the same sign as r²SCAN+rVV10.", "zero_point_term_to_add_eV": {"r²SCAN+rVV10": 0.03}}], "notes": ["A separate search over sites and conformers found no product of this equation alone that lies more than 0.05 eV below this path's."], "states": {"about": "All of these are r²SCAN+rVV10's, unless a key names another method. An atom's number is its place in the cell, and a bonded neighbour is any atom within about 1.3 times the sum of the covalent radii, which at a saddle can be a mere contact. Energies count from the surface before the step, with any arriving gas far away. A slab's gap and edges are those of the whole thin slab at its k-points, surface states and underside included, so they aren't the material's own. Those points omit Γ, so they can overstate even the slab's gap, and serve only to compare states. The dipole is the whole cell's, and is positive where its positive end is on top.", "in_order": [{"state": "the surface before the step", "is": "a minimum", "energy_eV": 0.0, "lengths_Å": {"C115–Ga1": 6.67, "Al114–N5": 5.0, "Al114–C115": 1.98}, "bonded_neighbours_Å": {"Ga1": "N5 1.82, N22 1.88, N21 1.91", "N5": "Ga1 1.82, Ga26 1.89, Ga25 1.90", "Al114": "C119 1.97, C115 1.98, N6 2.00, N7 2.02", "C115": "H117 1.10, H116 1.10, H118 1.10, Al114 1.98"}, "bader_charges_e": {"Ga1": 1.55, "N5": -1.59, "Al114": 2.43, "C115": -0.69}, "gap_eV": {"r²SCAN+rVV10": 2.64, "HSE06-D3(BJ)": 3.48}, "band_edges_from_the_vacuum_eV": {"r²SCAN+rVV10": {"highest_filled": -5.86, "lowest_empty": -3.22}, "HSE06-D3(BJ)": {"highest_filled": -6.32, "lowest_empty": -2.84}}, "dipole_e_Å": 0.09}, {"state": "the path's start", "is": "no minimum, but the point from which DFT's free relaxation began, as the potential's search placed it", "energy_eV": 0.28, "lengths_Å": {"C115–Ga1": 3.5, "Al114–N5": 2.51, "Al114–C115": 1.95}, "other_bonds_since_the_reactants": "N7–Al114 parted"}, {"state": "the path's end", "is": "a minimum", "energy_eV": -0.23, "lengths_Å": {"C115–Ga1": 1.97, "Al114–N5": 1.88, "Al114–C115": 3.12}, "bonded_neighbours_Å": {"Ga1": "N22 1.96, N21 1.96, N5 2.03, C115 1.97", "N5": "Al114 1.88, Ga26 1.95, Ga25 1.97, Ga1 2.03", "Al114": "N5 1.88, N6 1.89, C119 1.93", "C115": "H116 1.09, H118 1.09, H117 1.10, Ga1 1.97"}, "bader_charges_e": {"Ga1": 1.54, "N5": -1.91, "Al114": 2.4, "C115": -0.44}, "gap_eV": {"r²SCAN+rVV10": 2.68, "HSE06-D3(BJ)": 3.5}, "dipole_e_Å": 0.26, "other_bonds_since_the_reactants": "N7–Al114 parted"}]}, "structures": {"about": "Positions in Å of the reacting groups and the atoms that hold them, with the vacuum along +z. The slab is periodic in its plane, so two bonded atoms may be printed a cell apart. The minima and saddles are r²SCAN+rVV10's.", "the path's start": "Ga1 1.63 2.72 13.62; N5 1.66 4.55 13.92; N6 4.65 4.51 13.99; N21 0.02 1.93 13.02; N22 3.21 1.93 13.00; Ga25 0.01 5.15 13.11; Ga26 3.18 5.13 12.88; Al114 3.58 4.84 15.52; C115 3.03 3.43 16.75; H116 2.72 2.48 16.30; H117 3.82 3.17 17.46; H118 2.17 3.81 17.32; C119 3.51 6.64 16.31", "the path's end": "Ga1 1.61 2.53 14.01; N5 1.76 4.56 13.96; N6 4.59 4.54 13.96; N21 0.03 1.94 13.01; N22 3.18 1.94 12.98; Ga25 0.06 5.11 13.14; Ga26 3.18 5.15 12.76; Al114 3.17 4.68 15.20; C115 1.59 2.08 15.93; H116 1.67 1.00 16.03; H117 2.39 2.52 16.52; H118 0.64 2.42 16.36; C119 3.21 5.30 17.02"}, "notes_on_the_results": {"doubts": ["As relaxed, the surface differs from the surface as it was built and described: it has gained 1 N–Al bond.", "The search met a form of the surface 0.32 eV below the one that it began from, and energies count from the lower. A state that doesn't share that form may be too high by about as much."]}, "run_times": ["relaxations with the learned potential PET-MAD and D3(BJ) (122 atoms): 120 s on 8 vCPUs (AMD EPYC).", "search for the step's paths with the learned potential PET-MAD and D3(BJ) (122 atoms): 3,193 s on 16 vCPUs (AMD EPYC).", "r²SCAN+rVV10 relaxation in our DFT code, with the learned potential PET-MAD choosing the steps, 3 runs (122 atoms): 66 to 613 s each on 16 vCPUs (AMD EPYC, Intel Xeon).", "r²SCAN+rVV10 single point in our DFT code, with a search for lower electronic states, 5 runs (122 atoms): 117 to 267 s each on 16 vCPUs (AMD EPYC, AMD EPYC 9755, Intel Xeon).", "r²SCAN+rVV10 search for saddles and their ends in our DFT code, with the learned potential PET-MAD choosing the steps (122 atoms): 2,009 s on 16 vCPUs (Intel Xeon).", "rev-vdW-DF2 single point in our DFT code, with a search for lower electronic states, 2 runs (122 atoms): 85 to 100 s each on 16 vCPUs (AMD EPYC).", "RPBE single point in our DFT code, with a search for lower electronic states, 2 runs (122 atoms): 69 to 353 s each on 16 vCPUs (AMD EPYC, Intel Xeon).", "HSE06-D3(BJ) single point in our DFT code, with a search for lower electronic states, 2 runs (122 atoms): 33 to 36 s each on one H100.", "ωB97M-V single point in our DFT code, with a search for lower electronic states, 2 runs (122 atoms): 64 to 72 s each on one H100.", "r²SCAN+rVV10 force constants by finite differences in our DFT code, 2 runs (122 atoms): 3,514 to 4,377 s each on 16 vCPUs (Intel Xeon).", "search for the lowest product with the learned potential PET-MAD and D3(BJ) (122 atoms): 444 s on 16 vCPUs (AMD EPYC)."]}